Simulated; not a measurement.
{"formula": "K4TlLa3S8", "space_group": "R-3m", "property": "effective masses", "method": {"name": "r²SCAN+rVV10 without spin–orbit coupling or phonons, as the bare bands' conductivity masses, averaged over each edge's carriers at 300 K", "program": "The DFT code and BoltzTraP2 26.3.1", "known_error": "In our tests against HSE06 with spin–orbit coupling, r²SCAN's mean masses were 8% off for the electrons of 12 semiconductors and 13% off for the holes of nine, which were mostly too light."}, "notes": ["A carrier's mass is the harmonic mean over directions.", "The distance to the next band is the least at one k-point, among the states within 0.1 eV of the edge.", "Spin–orbit coupling on its heavy atoms can change the masses markedly.", "Spin–orbit coupling splits a degenerate valence top, and can make the holes' density-of-states mass lighter.", "The calculated cell is nearly 4 copies of a smaller one. That folds the bands, so the next band can be the same one, brought from another wavevector.", "The remaining notes are on the crystal's structure and ground state.", "Without spin–orbit coupling, a narrow gap in r²SCAN+rVV10 of a compound of Sb, Te, Hg or Tl can be too wide as well as too narrow."], "values": {"electron_mass_mₑ": 0.3, "electron_masses_by_direction_mₑ": {"in the ab plane": 0.23, "along c": 0.67}, "electron_density_of_states_mass_mₑ": 0.31, "effective_density_of_conduction_states_at_300_K_per_cm3": 4.3e+18, "distance_to_the_next_conduction_band_eV": 2.29, "hole_mass_mₑ": 2.3, "hole_masses_by_direction_mₑ": {"in the ab plane": 1.8, "along c": 6.4}, "hole_density_of_states_mass_mₑ": 3.8, "effective_density_of_valence_states_at_300_K_per_cm3": 1.9e+20, "distance_to_the_next_valence_band_eV": 0.0}, "structure": {"cell": {"a": 8.396, "c": 21.927}, "sites": [["K", "3a", 0, 0, 0], ["K", "9e", 0.5, 0, 0], ["Tl", "3b", 0, 0, 0.5], ["La", "9d", 0.5, 0, 0.5], ["S", "6c", 0, 0, 0.2376], ["S", "18h", 0.1621, 0.8379, 0.5708]], "relaxed_in": "r²SCAN+rVV10", "starting_structure": "a calculated one from the Alexandria database"}, "ground_state": {"method": "r²SCAN+rVV10", "program": "dft", "energy_above_hull_meV_per_atom": 47, "magnetic_order": "none"}, "notes_on_the_results": {"notes": ["Two bands meet at the valence top, to within 5 meV."]}, "run_times": {"this_property": ["r²SCAN+rVV10 single point with band energies, 6 runs (16 atoms, 4×4×4 k-mesh): from 7 s (bands at 19 k-points) to 32 s (bands at 320 k-points) on 16 vCPUs, summing to 2.1 min.", "BoltzTraP2, band interpolation and Boltzmann transport (16 atoms, 10 bands, 372 irreducible k-points): 9 s on 4 vCPUs (Intel Xeon).", "Together these used 34 vCPU-minutes."]}}